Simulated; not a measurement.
{"formula": "CdSn2O2IBr", "space_group": "Cm", "property": "effective masses", "method": {"name": "r²SCAN+rVV10 without spin–orbit coupling or phonons, as the bare bands' conductivity masses, averaged over each edge's carriers at 300 K", "program": "The DFT code and BoltzTraP2 26.3.1", "known_error": "In our tests against HSE06 with spin–orbit coupling, r²SCAN's mean masses were 8% off for the electrons of 12 semiconductors and 13% off for the holes of nine, which were mostly too light."}, "notes": ["The layers lie in the ab plane.", "A carrier's mass is the harmonic mean over directions.", "The distance to the next band is the least at one k-point, among the states within 0.1 eV of the edge.", "Spin–orbit coupling on its heavy atoms can change the masses markedly.", "Coordinates of k are in the reciprocal axes of the conventional cell.", "The remaining notes are on the crystal's structure and ground state.", "The gap of an oxide of Zn, Cd, In or tetravalent Sn in r²SCAN+rVV10 is often half the real one.", "With spin–orbit coupling a gap in r²SCAN+rVV10 is usually too narrow, so it needn't be nearer the real one than the gap without."], "values": {"electron_mass_mₑ": 0.41, "electron_masses_by_direction_mₑ": {"at 9° from a": 0.24, "along b": 0.39, "at 9° from the normal to the ab plane": 1.5}, "electron_mass_within_layers_mₑ": 0.3, "electron_density_of_states_mass_mₑ": 0.56, "effective_density_of_conduction_states_at_300_K_per_cm3": 1e+19, "conduction_bottom_at": "zone-boundary point k = (1, 0, −0.5)", "distance_to_the_next_conduction_band_eV": 0.62, "hole_mass_mₑ": 0.87, "hole_masses_by_direction_mₑ": {"at 4° from a": 0.36, "along b": 2.2, "at 4° from the normal to the ab plane": 4.3}, "hole_mass_within_layers_mₑ": 0.63, "hole_density_of_states_mass_mₑ": 3.0, "effective_density_of_valence_states_at_300_K_per_cm3": 1.3e+20, "valence_top_at": "near k = (0.99, 0.11, −0.13)", "distance_to_the_next_valence_band_eV": 0.38}, "structure": {"cell": {"a": 12.599, "b": 3.817, "c": 8.434, "beta": 125.04}, "sites": [["Cd", "2a", 0, 0, 0], ["Sn", "2a", 0.1845, 0, 0.7869], ["Sn", "2a", 0.812, 0, 0.2015], ["O", "2a", 0.1997, 0, 0.0554], ["O", "2a", 0.7979, 0, 0.9372], ["I", "2a", 0.4139, 0, 0.6799], ["Br", "2a", 0.5726, 0, 0.2821]], "relaxed_in": "r²SCAN+rVV10", "starting_structure": "a calculated one from the Open Quantum Materials Database"}, "ground_state": {"method": "r²SCAN+rVV10", "program": "dft", "energy_above_hull_meV_per_atom": 81, "magnetic_order": "none"}, "run_times": {"this_property": ["r²SCAN+rVV10 single point with band energies, 2 runs (7 atoms, 60 k-points): 6 s (bands at 1 k-point) and 26 s (bands at 104 k-points) on 4 vCPUs (Intel Xeon).", "r²SCAN+rVV10 single point with band energies, 4 runs (7 atoms, 60 k-points): from 12 s (bands at 261 k-points) to 23 s (bands at 320 k-points) on 16 vCPUs (Intel Xeon), summing to 73 s.", "BoltzTraP2, band interpolation and Boltzmann transport (7 atoms, 3 bands, 600 irreducible k-points): 7 s on 4 vCPUs (AMD EPYC).", "Together these used 22 vCPU-minutes."]}}